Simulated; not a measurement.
{"formula": "CsPbAsCl6", "space_group": "P312", "property": "band gap", "method": {"name": "HSE06, without phonons or spin–orbit coupling, but for the values that name the coupling", "program": "dft", "known_error": "In our tests on ten halides of Tl or Pb, HSE06 without spin–orbit coupling missed the measured gap by 0.3 eV on average, either way."}, "notes": ["The change that spin–orbit coupling makes to the gap is from HSE06 made self-consistent with it.", "In our tests on five halides of Tl or Pb, HSE06's gap with the coupling was 0.4 to 1.0 eV narrower than the measured one."], "values": {"band_gap_eV": 4.06, "gap_type": "direct", "valence_top_at": "A", "conduction_bottom_at": "A", "least_direct_gap_eV": 4.06, "band_gap_with_spin_orbit_eV": 3.83, "least_direct_gap_with_spin_orbit_eV": 3.83}, "structure": {"cell": {"a": 7.052, "c": 7.421}, "sites": [["Cs", "1a", 0, 0, 0], ["Pb", "1d", "1/3", "2/3", 0.5], ["As", "1f", "2/3", "1/3", 0.5], ["Cl", "6l", 0.3885, 0.0404, 0.7017]], "relaxed_in": "r²SCAN+rVV10", "starting_structure": "a calculated one from the Alexandria database"}, "ground_state": {"method": "r²SCAN+rVV10", "program": "dft", "energy_above_hull_meV_per_atom": 119, "band_gap_eV": 3.48, "band_gap_with_spin_orbit_eV": 3.25, "magnetic_order": "none"}, "run_times": {"this_property": ["HSE06 single point with band energies, 2 runs (9 atoms, 3×3×3 k-mesh): 13 s (bands at 1 k-point) and 43 s (bands at 4 k-points) on 16 vCPUs (Intel Xeon).", "HSE06+SOC single point with band energies (9 atoms, 3×3×3 k-mesh, bands at 1 k-point): 2.1 min on 16 vCPUs (Intel Xeon).", "Together these used 49 vCPU-minutes."]}}